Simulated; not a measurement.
{"series": "Hf0.5Zr0.5O2 with n Ga on cation sites, n Sc on cation sites and n anion vacancies, in a cell of 32 formula units, stress-free", "what_changes": "the number n", "about": "These values are gathered from the members' own records, and the series may have further members that aren't given here. A pair of members is compared in the methods that have both. The methods disagree on it if two put it in opposite orders, each by more than any stated margin, and it's otherwise too close to tell if one is within that margin. Signs are counted likewise. A percentage is null where the mean size is within the margin. Agreement between methods doesn't show that they're right.", "quantities": [{"quantity": "the monoclinic (P2₁/c) phase's energy over the polar phase's, in meV per formula unit", "methods_and_checks": ["DFT, from structures that the learned potential PET-MAD proposed. Each semilocal functional has its own relaxations, and any other method is a single point on those of r²SCAN+rVV10. The nearest checks against measurements follow, for r²SCAN+rVV10. The tetragonal phase's energy over the monoclinic's at 0 K, against the heats of that change in hot HfO2 and ZrO2: 28% too high on 2 values (mark 30%); the change is 98% off. This missed our marks. Whether the dopants with which one lab found a high remanent polarisation (Y, La, Sr, Ba, Nd, Sm and Er) favour polar over monoclinic HfO2, at 6.25%, more than those with a low one (Al, Ga, In, Mg, Co and Ni): 42 of 42 pairs go the right way. This met our marks. The order within either group wasn't tested. Which way HfO2's phases move with more Y, Sr, Ba, Mg or Ce, against experiment: 5 of 6 go the right way. This met our marks. The wrong one is Mg's."], "members": [{"member": "n = 0 (Hf16Zr16O64)", "r²SCAN+rVV10": -38.9, "r²SCAN": -55.7, "PBEsol": -56.4, "LDA": -44.2, "HSE06": -65.6}, {"member": "n = 1 (Hf15Zr15GaScO63)", "r²SCAN": -53.7, "PBEsol": -54.4, "LDA": -42.1, "HSE06": -63.5}, {"member": "n = 2 (Hf14Zr14Ga2Sc2O62)", "note": "Its own record lists a doubt. Of two searches for the stress-free polar phase, before any neutral vacancy was added, the less distorted cell was kept, which lay 21% of the way to another phase or variant. The other, at 27%, was 6 meV per formula unit lower in r²SCAN+rVV10.", "r²SCAN": -50.3, "PBEsol": -50.5, "LDA": -40.3, "HSE06": -57.9}]}, {"quantity": "the tetragonal (P4₂/nmc) phase's energy over the polar phase's, in meV per formula unit", "methods_and_checks": ["DFT, from structures that the learned potential PET-MAD proposed. Each semilocal functional has its own relaxations, and any other method is a single point on those of r²SCAN+rVV10. The nearest checks against measurements follow, for r²SCAN+rVV10. The tetragonal phase's energy over the monoclinic's at 0 K, against the heats of that change in hot HfO2 and ZrO2: 28% too high on 2 values (mark 30%); the change is 98% off. This missed our marks. Whether the dopants with which one lab found a high remanent polarisation (Y, La, Sr, Ba, Nd, Sm and Er) favour polar over monoclinic HfO2, at 6.25%, more than those with a low one (Al, Ga, In, Mg, Co and Ni): 42 of 42 pairs go the right way. This met our marks. The order within either group wasn't tested. Which way HfO2's phases move with more Y, Sr, Ba, Mg or Ce, against experiment: 5 of 6 go the right way. This met our marks. The wrong one is Mg's."], "members": [{"member": "n = 0 (Hf16Zr16O64)", "r²SCAN+rVV10": 53.9, "r²SCAN": 56.4, "PBEsol": 50.5, "LDA": 39.2, "HSE06": 54.2}, {"member": "n = 1 (Hf15Zr15GaScO63)", "r²SCAN+rVV10": 22.2, "r²SCAN": 24.4, "PBEsol": 21.5, "LDA": 9.0, "HSE06": 24.3}, {"member": "n = 2 (Hf14Zr14Ga2Sc2O62)", "note": "Its own record lists a doubt. Of two searches for the stress-free polar phase, before any neutral vacancy was added, the less distorted cell was kept, which lay 21% of the way to another phase or variant. The other, at 27%, was 6 meV per formula unit lower in r²SCAN+rVV10.", "r²SCAN": -11.9, "PBEsol": -21.0, "LDA": -40.3, "HSE06": -13.3}]}, {"quantity": "the polar phase's gap, in eV", "methods_and_checks": ["DFT, from structures that the learned potential PET-MAD proposed. Each semilocal functional has its own relaxations, and any other method is a single point on those of r²SCAN+rVV10. The gap counts a defect's level. The nearest checks against measurements follow. The HSE06 gap, against a film of Hf0.5Zr0.5O2: 6% too high on 1 value (mark 10%). This met our marks."], "members": [{"member": "n = 0 (Hf16Zr16O64)", "r²SCAN+rVV10": 4.58, "r²SCAN": 4.58, "PBEsol": 4.03, "LDA": 4.05, "HSE06": 5.72}, {"member": "n = 1 (Hf15Zr15GaScO63)", "r²SCAN+rVV10": 3.95, "r²SCAN": 3.98, "PBEsol": 3.52, "LDA": 3.51, "HSE06": 5.06}, {"member": "n = 2 (Hf14Zr14Ga2Sc2O62)", "note": "Its own record lists a doubt. Of two searches for the stress-free polar phase, before any neutral vacancy was added, the less distorted cell was kept, which lay 21% of the way to another phase or variant. The other, at 27%, was 6 meV per formula unit lower in r²SCAN+rVV10.", "r²SCAN+rVV10": 4.2, "r²SCAN": 4.25, "PBEsol": 3.71, "LDA": 3.68, "HSE06": 5.31}], "agreement": {"margin": 0.03, "all methods": {"on_each_member's_sign": {"agree": 3, "disagree": 0}, "on_each_pair's_order": {"agree": 3, "disagree": 0}}, "r²SCAN against r²SCAN+rVV10": {"on_each_member's_sign": {"agree": 3, "disagree": 0}, "on_each_pair's_order": {"agree": 3, "disagree": 0}, "mean_difference": 0.0267, "mean_absolute_difference_as_percent_of_the_mean_size": 0.6, "mean_absolute_difference_in_changes_between_members_as_percent_of_their_mean_size": 7.9}, "PBEsol against r²SCAN+rVV10": {"on_each_member's_sign": {"agree": 3, "disagree": 0}, "on_each_pair's_order": {"agree": 3, "disagree": 0}, "mean_difference": -0.49, "mean_absolute_difference_as_percent_of_the_mean_size": 11.5, "mean_absolute_difference_in_changes_between_members_as_percent_of_their_mean_size": 19.0}, "LDA against r²SCAN+rVV10": {"on_each_member's_sign": {"agree": 3, "disagree": 0}, "on_each_pair's_order": {"agree": 3, "disagree": 0}, "mean_difference": -0.497, "mean_absolute_difference_as_percent_of_the_mean_size": 11.7, "mean_absolute_difference_in_changes_between_members_as_percent_of_their_mean_size": 14.3}, "HSE06 against r²SCAN+rVV10": {"on_each_member's_sign": {"agree": 3, "disagree": 0}, "on_each_pair's_order": {"agree": 3, "disagree": 0}, "mean_difference": 1.12, "mean_absolute_difference_as_percent_of_the_mean_size": 26.4, "mean_absolute_difference_in_changes_between_members_as_percent_of_their_mean_size": 4.8}}}, {"quantity": "the barrier to uniform reversal by the tetragonal structure, in meV per formula unit", "methods_and_checks": ["DFT, from structures that the learned potential PET-MAD proposed. Each semilocal functional has its own relaxations, and any other method is a single point on those of r²SCAN+rVV10. A barrier is its top over the starting state, so it leaves out the larger climb from any lower structure on the way. Barriers have no measured values. The nearest checks against measurements follow, for r²SCAN+rVV10. The steepest slope of a uniform reversal's energy against its polarisation, on the route where it's least, against the coercive fields along c of (111) HfO2 films with Ce, Y or Zr: 7.7 times as large on 5 values (mark 50%). This missed our marks. Films switch by nuclei and moving walls."], "members": [{"member": "n = 0 (Hf16Zr16O64)", "r²SCAN+rVV10": 62.2, "r²SCAN": 61.1, "PBEsol": 59.2, "LDA": 56.9, "HSE06": 59.4}, {"member": "n = 1 (Hf15Zr15GaScO63)", "r²SCAN+rVV10": 51.5, "r²SCAN": 51.8, "PBEsol": 49.3, "LDA": 50.2, "HSE06": 47.6}, {"member": "n = 2 (Hf14Zr14Ga2Sc2O62)", "note": "Its own record lists a doubt. Of two searches for the stress-free polar phase, before any neutral vacancy was added, the less distorted cell was kept, which lay 21% of the way to another phase or variant. The other, at 27%, was 6 meV per formula unit lower in r²SCAN+rVV10. In LDA, the reversed state of the route by the tetragonal structure relaxed to a structure nearer to the tetragonal phase. On the route by the tetragonal structure, in r²SCAN+rVV10, r²SCAN and PBEsol, an atom ends on another site than its own, as when it fills a vacancy. That hop is part of the route's energies and of the charge that it moves.", "r²SCAN": 40.8, "PBEsol": 39.0, "HSE06": 38.5}]}, {"quantity": "the barrier to uniform reversal across the cation planes, in meV per formula unit", "methods_and_checks": ["DFT, from structures that the learned potential PET-MAD proposed. Each semilocal functional has its own relaxations, and any other method is a single point on those of r²SCAN+rVV10. A barrier is its top over the starting state, so it leaves out the larger climb from any lower structure on the way. Barriers have no measured values. The nearest checks against measurements follow, for r²SCAN+rVV10. The steepest slope of a uniform reversal's energy against its polarisation, on the route where it's least, against the coercive fields along c of (111) HfO2 films with Ce, Y or Zr: 7.7 times as large on 5 values (mark 50%). This missed our marks. Films switch by nuclei and moving walls."], "members": [{"member": "n = 0 (Hf16Zr16O64)", "r²SCAN+rVV10": 148.2, "r²SCAN": 161.8, "PBEsol": 152.4, "LDA": 148.3, "HSE06": 181.5}, {"member": "n = 1 (Hf15Zr15GaScO63)", "r²SCAN+rVV10": 135.4, "r²SCAN": 147.6, "PBEsol": 136.9, "LDA": 133.1, "HSE06": 165.3}, {"member": "n = 2 (Hf14Zr14Ga2Sc2O62)", "note": "Its own record lists a doubt. Of two searches for the stress-free polar phase, before any neutral vacancy was added, the less distorted cell was kept, which lay 21% of the way to another phase or variant. The other, at 27%, was 6 meV per formula unit lower in r²SCAN+rVV10. On the route across the cation planes, in r²SCAN+rVV10, r²SCAN, PBEsol and LDA, an atom ends on another site than its own, as when it fills a vacancy. That hop is part of the route's energies and of the charge that it moves.", "r²SCAN+rVV10": 136.9, "r²SCAN": 146.1, "PBEsol": 134.8, "LDA": 135.7, "HSE06": 161.8}], "agreement": {"margin": 2.0, "all methods": {"on_each_member's_sign": {"agree": 3, "disagree": 0}, "on_each_pair's_order": {"agree": 2, "disagree": 1}}, "r²SCAN against r²SCAN+rVV10": {"on_each_member's_sign": {"agree": 3, "disagree": 0}, "on_each_pair's_order": {"agree": 2, "disagree": 0, "too_close_to_tell": 1}, "mean_difference": 11.7, "mean_absolute_difference_as_percent_of_the_mean_size": 8.3, "mean_absolute_difference_in_changes_between_members_as_percent_of_their_mean_size": 34.4}, "PBEsol against r²SCAN+rVV10": {"on_each_member's_sign": {"agree": 3, "disagree": 0}, "on_each_pair's_order": {"agree": 2, "disagree": 0, "too_close_to_tell": 1}, "mean_difference": 1.2, "mean_absolute_difference_as_percent_of_the_mean_size": 1.9, "mean_absolute_difference_in_changes_between_members_as_percent_of_their_mean_size": 49.2}, "LDA against r²SCAN+rVV10": {"on_each_member's_sign": {"agree": 3, "disagree": 0}, "on_each_pair's_order": {"agree": 2, "disagree": 0, "too_close_to_tell": 1}, "mean_difference": -1.13, "mean_absolute_difference_as_percent_of_the_mean_size": 0.9, "mean_absolute_difference_in_changes_between_members_as_percent_of_their_mean_size": 18.8}, "HSE06 against r²SCAN+rVV10": {"on_each_member's_sign": {"agree": 3, "disagree": 0}, "on_each_pair's_order": {"agree": 2, "disagree": 0, "too_close_to_tell": 1}, "mean_difference": 29.4, "mean_absolute_difference_as_percent_of_the_mean_size": 21.0, "mean_absolute_difference_in_changes_between_members_as_percent_of_their_mean_size": 65.6}}}, {"quantity": "the barrier on the lowest free path found, in meV per formula unit", "methods_and_checks": ["DFT, from structures that the learned potential PET-MAD proposed. Each semilocal functional has its own relaxations, and any other method is a single point on those of r²SCAN+rVV10. A barrier is its top over the starting state, so it leaves out the larger climb from any lower structure on the way. On a free path the rows of atoms needn't reverse in step, so its barrier depends on the cell's size. The main method is r²SCAN+rVV10. The other methods have only the saddle that is highest in the main one. Barriers have no measured values. The nearest checks against measurements follow, for r²SCAN+rVV10. The steepest slope of a uniform reversal's energy against its polarisation, on the route where it's least, against the coercive fields along c of (111) HfO2 films with Ce, Y or Zr: 7.7 times as large on 5 values (mark 50%). This missed our marks. Films switch by nuclei and moving walls."], "members": [{"member": "n = 0 (Hf16Zr16O64)", "r²SCAN+rVV10": 56.8, "r²SCAN": 61.4, "PBEsol": 56.3, "LDA": 55.9}, {"member": "n = 1 (Hf15Zr15GaScO63)", "r²SCAN+rVV10": 44.8, "r²SCAN": 42.5, "PBEsol": 42.6, "LDA": 41.7, "HSE06": 41.6}, {"member": "n = 2 (Hf14Zr14Ga2Sc2O62)", "note": "The free path began as the route by the tetragonal structure. Its own record lists a doubt. Of two searches for the stress-free polar phase, before any neutral vacancy was added, the less distorted cell was kept, which lay 21% of the way to another phase or variant. The other, at 27%, was 6 meV per formula unit lower in r²SCAN+rVV10. In LDA no saddle was found near the free path's top, so it has no value there. On the route by the tetragonal structure, in r²SCAN+rVV10, r²SCAN and PBEsol, an atom ends on another site than its own, as when it fills a vacancy. That hop is part of the route's energies and of the charge that it moves.", "r²SCAN": 31.8, "PBEsol": 28.3, "HSE06": 32.4}]}, {"quantity": "the polarisation that reverses by the tetragonal structure, in μC/cm²", "methods_and_checks": ["DFT, from structures that the learned potential PET-MAD proposed. Each semilocal functional has its own relaxations, and any other method is a single point on those of r²SCAN+rVV10. The nearest checks against measurements follow, for r²SCAN+rVV10. The polarisation by the tetragonal route, against spontaneous ones inferred from Y-doped HfO2 films: 12% off on 3 values (mark 20%). This met our marks. That polarisation, against √3 times the remanent one of (111) HfO2 films with Ce, Y or Zr: 2.1 times as large on 5 values (mark 20%); the changes are 46% off; 2 of 2 go the right way. This missed our marks. A remanent value counts only the part of a film that is polar and switches."], "members": [{"member": "n = 0 (Hf16Zr16O64)", "r²SCAN+rVV10": 53.8, "r²SCAN": 52.0, "PBEsol": 54.5, "LDA": 56.7}, {"member": "n = 1 (Hf15Zr15GaScO63)", "r²SCAN+rVV10": 48.1, "r²SCAN": 46.2, "PBEsol": 48.9, "LDA": 50.9}, {"member": "n = 2 (Hf14Zr14Ga2Sc2O62)", "note": "Its own record lists a doubt. Of two searches for the stress-free polar phase, before any neutral vacancy was added, the less distorted cell was kept, which lay 21% of the way to another phase or variant. The other, at 27%, was 6 meV per formula unit lower in r²SCAN+rVV10. In LDA, the reversed state of the route by the tetragonal structure relaxed to a structure nearer to the tetragonal phase. On the route by the tetragonal structure, in r²SCAN+rVV10, r²SCAN and PBEsol, an atom ends on another site than its own, as when it fills a vacancy. That hop is part of the route's energies and of the charge that it moves.", "r²SCAN+rVV10": 44.1, "r²SCAN": 42.1, "PBEsol": 44.9}], "agreement": {"margin": 0.3, "all methods": {"on_each_member's_sign": {"agree": 3, "disagree": 0}, "on_each_pair's_order": {"agree": 3, "disagree": 0}}, "r²SCAN against r²SCAN+rVV10": {"on_each_member's_sign": {"agree": 3, "disagree": 0}, "on_each_pair's_order": {"agree": 3, "disagree": 0}, "mean_difference": -1.9, "mean_absolute_difference_as_percent_of_the_mean_size": 3.9, "mean_absolute_difference_in_changes_between_members_as_percent_of_their_mean_size": 2.1}, "PBEsol against r²SCAN+rVV10": {"on_each_member's_sign": {"agree": 3, "disagree": 0}, "on_each_pair's_order": {"agree": 3, "disagree": 0}, "mean_difference": 0.767, "mean_absolute_difference_as_percent_of_the_mean_size": 1.6, "mean_absolute_difference_in_changes_between_members_as_percent_of_their_mean_size": 1.0}, "LDA against r²SCAN+rVV10": {"on_each_member's_sign": {"agree": 2, "disagree": 0}, "on_each_pair's_order": {"agree": 1, "disagree": 0}, "mean_difference": 2.85, "mean_absolute_difference_as_percent_of_the_mean_size": 5.6, "mean_absolute_difference_in_changes_between_members_as_percent_of_their_mean_size": 1.8}}}, {"quantity": "the polarisation that reverses across the cation planes, in μC/cm²", "methods_and_checks": ["DFT, from structures that the learned potential PET-MAD proposed. Each semilocal functional has its own relaxations, and any other method is a single point on those of r²SCAN+rVV10. The nearest checks against measurements follow, for r²SCAN+rVV10. The polarisation by the tetragonal route, against spontaneous ones inferred from Y-doped HfO2 films: 12% off on 3 values (mark 20%). This met our marks. That polarisation, against √3 times the remanent one of (111) HfO2 films with Ce, Y or Zr: 2.1 times as large on 5 values (mark 20%); the changes are 46% off; 2 of 2 go the right way. This missed our marks. A remanent value counts only the part of a film that is polar and switches."], "members": [{"member": "n = 0 (Hf16Zr16O64)", "r²SCAN+rVV10": 67.3, "r²SCAN": 68.5, "PBEsol": 67.0, "LDA": 66.7}, {"member": "n = 1 (Hf15Zr15GaScO63)", "r²SCAN+rVV10": 68.2, "r²SCAN": 69.4, "LDA": 67.9}, {"member": "n = 2 (Hf14Zr14Ga2Sc2O62)", "note": "Its own record lists a doubt. Of two searches for the stress-free polar phase, before any neutral vacancy was added, the less distorted cell was kept, which lay 21% of the way to another phase or variant. The other, at 27%, was 6 meV per formula unit lower in r²SCAN+rVV10. On the route across the cation planes, in r²SCAN+rVV10, r²SCAN, PBEsol and LDA, an atom ends on another site than its own, as when it fills a vacancy. That hop is part of the route's energies and of the charge that it moves.", "r²SCAN+rVV10": 73.6, "r²SCAN": 74.8, "PBEsol": 72.9, "LDA": 73.7}]}]}